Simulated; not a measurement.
{"formula": "Ba2CaP2", "space_group": "P2_1/c", "property": "lattice thermal conductivity", "of": {"temperature_K": 600}, "method": {"name": "the phonons' Boltzmann equation with three-phonon, four-phonon and isotope scattering, and wave-like tunnelling between branches, on forces from r²SCAN+rVV10", "program": "The DFT code, phono3py 4.13 and FourPhonon 1.3, with our own scripts for the force constants", "known_error": "In our test of r²SCAN near 300 K on 7 crystals with such strongly damped phonons, it was typically a factor of 1.4 from the measured value, and mostly too low."}, "notes": ["The crystal is taken as perfectly ordered, and any mixing of its elements on one kind of site, as in a solid solution, would usually lower the conductivity, and greatly if their masses differ widely.", "The conductivity is a mean over directions, for the perfect lattice as it is at 0 K, whether or not that survives to this temperature.", "The force constants were fitted to the forces in 70 randomly displaced supercells, with Born charges found by perturbation theory with r²SCAN.", "The strongest bonds set the cubic forces' share, which says little of a loosely held atom.", "The carriers' medians are weighted by the heat that each mode carries, and that of the free path needn't be the product of the other two. These medians follow whichever modes still carry the heat, so more scattering can raise them.", "Branches are counted from the lowest at each wavevector.", "The phonons' mesh has 343 wavevectors, and a listed mode's share of the heat is that of all its equivalent wavevectors together. The modes nearest Γ also stand for the longer waves that the mesh misses, so their shares, and those of the lowest frequencies, depend on the mesh.", "Tunnelling between branches is in the conductivity, and is left out of the shares of the heat and of the medians.", "An element's sites are numbered in the order in which the structure lists them.", "Wavevectors q are in the reciprocal axes of the conventional cell.", "The remaining notes are on the crystal's structure and ground state.", "The gap in r²SCAN+rVV10 is typically 20 to 30% too narrow, by our tests."], "caution": "Some of these results are doubtful; see the notes after them.", "values": {"conductivity_W_per_m_K": 0.62, "conductivity_by_axis_W_per_m_K": {"a": 0.56, "b": 0.66, "c": 0.64}, "principal_conductivities_W_per_m_K": [0.55, 0.65, 0.66], "isotopically_pure_conductivity_W_per_m_K": 0.62, "conductivity_in_100_nm_grains_W_per_m_K": 0.56, "conductivity_by_axis_within_one_100_nm_grain_W_per_m_K": {"a": 0.5, "b": 0.61, "c": 0.58}, "frequency_below_which_heat_is_carried_in_100_nm_grains_cm-1": {"50%": 33, "90%": 190}, "percent_of_heat_by_the_lowest_three_branches_in_100_nm_grains": 60, "lattice_thermal_diffusivity_mm2_per_s": 0.5, "isochoric_heat_capacity_MJ_per_m3_K": 1.24, "heat_carriers": {"median_free_path_nm": 8.4, "median_speed_km_per_s": 1.7, "median_lifetime_ps": 4.7, "percent_of_heat_capacity_that_carries_half_the_heat": 0.81}, "frequency_below_which_heat_is_carried_cm-1": {"50%": 30, "90%": 174}, "percent_of_heat_by_frequency_cm-1": {"0 to 25": 38, "25 to 50": 32, "50 to 75": 10, "75 to 100": 5, "100 to 125": 1, "125 to 150": 1, "150 to 175": 3, "175 to 200": 2, "200 to 225": 3, "225 to 250": 2, "over 250": 3}, "percent_of_heat_by_branch": {"1": 22, "2": 23, "3": 21, "4": 3, "5": 2, "6": 1, "7 to 60": 30}, "modes_that_carry_the_most_heat": [{"branch": 3, "at": "q = (0, 0, 1/7)", "equivalent_wavevectors": 2, "frequency_cm-1": 24, "speed_km_per_s": 3.8, "lifetime_ps": 11, "percent_of_heat": 3.0}, {"branch": 1, "at": "q = (1/7, 0, 0)", "equivalent_wavevectors": 2, "frequency_cm-1": 10, "speed_km_per_s": 2.3, "lifetime_ps": 39, "percent_of_heat": 2.9}, {"branch": 3, "at": "q = (0, 1/7, 0)", "equivalent_wavevectors": 2, "frequency_cm-1": 20, "speed_km_per_s": 3.4, "lifetime_ps": 14, "percent_of_heat": 2.8}, {"branch": 3, "at": "q = (1/7, 1/7, 0)", "equivalent_wavevectors": 4, "frequency_cm-1": 29, "speed_km_per_s": 3.5, "lifetime_ps": 6.4, "percent_of_heat": 2.2}, {"branch": 3, "at": "q = (1/7, 0, 0)", "equivalent_wavevectors": 2, "frequency_cm-1": 18, "speed_km_per_s": 3.5, "lifetime_ps": 12, "percent_of_heat": 2.1}, {"branch": 2, "at": "q = (0, 0, 1/7)", "equivalent_wavevectors": 2, "frequency_cm-1": 11, "speed_km_per_s": 2.0, "lifetime_ps": 27, "percent_of_heat": 2.0}, {"branch": 3, "at": "q = (1/7, 0, −1/7)", "equivalent_wavevectors": 2, "frequency_cm-1": 28, "speed_km_per_s": 3.6, "lifetime_ps": 9.7, "percent_of_heat": 2.0}, {"branch": 3, "at": "q = (0, 1/7, 1/7)", "equivalent_wavevectors": 4, "frequency_cm-1": 30, "speed_km_per_s": 3.2, "lifetime_ps": 6.4, "percent_of_heat": 1.9}], "heat_capacity_weighted_anharmonic_linewidth_percent_of_frequency": 5.8, "cubic_forces_at_classical_thermal_displacements_percent_of_harmonic": 26, "four_phonon_percent_of_heat_carrying_phonons_scattering": 14, "tunnelling_percent_of_conductivity": 36}, "structure": {"cell": {"a": 9.844, "b": 8.286, "c": 8.182, "beta": 97.67}, "sites": [["Ba", "4e", 0.0726, 0.2264, 0.0342], ["Ba", "4e", 0.3221, 0.6577, 0.943], ["Ca", "4e", 0.3758, 0.0934, 0.8509], ["P", "4e", 0.127, 0.5631, 0.2392], ["P", "4e", 0.4063, 0.1124, 0.1996]], "relaxed_in": "r²SCAN+rVV10", "starting_structure": "a calculated one from the Alexandria database"}, "ground_state": {"method": "r²SCAN+rVV10", "program": "dft", "energy_above_hull_meV_per_atom": 0, "magnetic_order": "none"}, "notes_on_the_results": {"notes": ["The direction of the lowest principal value lies 16° from the normal to b and c.", "The conductivity would be 11% higher without four-phonon scattering, and unchanged in the relaxation-time approximation.", "Our own correction for the longest sound waves, which phono3py's mesh samples poorly, gives 9% of the conductivity.", "The grains' walls are taken to scatter every phonon. The conductivity in grains includes 0.22 W/(m K) of tunnelling, which was calculated again with the walls' scattering added to the modes' widths. The values by axis within one grain include tunnelling.", "Tunnelling isn't calculated again for the mean values without four-phonon scattering and with one isotope of each element, but is held at 0.22 W/(m K).", "By the fitted force constants, the lowest optical mode at Γ is 42 cm⁻¹, with 83% of its kinetic energy on Ba (82% on Ba2) and 13% on P (12% on P2); and the lowest mode of the waves that double the cell, at q = (0, 0, 1/2), is 26 cm⁻¹, with 76% of its kinetic energy on Ba (55% on Ba2 and 21% on Ba1) and 16% on P (12% on P2). Under 40 cm⁻¹ the fit can be off by tens of cm⁻¹, and can hide a weak instability. A mode can be low because its atoms are heavy, so these shares needn't show which atom is held most loosely.", "At 600 K its phonons are strongly damped. Heat then also shifts their frequencies, which is left out, and can change the value by a third or more.", "A separate calculation of its harmonic spectrum, by frozen waves, found no imaginary mode at its own wavevectors."]}, "run_times": {"this_property": ["Drawing of randomly displaced supercells: 2 s on 4 vCPUs (AMD EPYC).", "r²SCAN+rVV10 single point, 74 runs: from 9 s (80 atoms, 2 k-points) to 58 s (100 atoms, 2×2×2 k-mesh) on 16 vCPUs (AMD EPYC), summing to 28 min.", "r²SCAN DFPT permittivity and Born charges with their ground state (20 atoms, 24 k-points, further k-points of its own for the field's response): 30 s on 16 vCPUs (AMD EPYC).", "phono3py and FourPhonon, phonon Boltzmann transport with three-phonon scattering and randomly sampled four-phonon processes, after a fit of force constants to given forces (20 atoms, 343 three-phonon q-points): 5.5 min on 16 vCPUs (AMD EPYC).", "Together these used 9.0 vCPU-hours."]}}